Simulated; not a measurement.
{"formula": "YbAl2Cl8", "space_group": "I4_1/acd", "property": "orbital make-up of the electronic states", "method": {"name": "r²SCAN+rVV10, with Löwdin's projections of the states", "program": "our DFT code", "known_error": "In our tests on 61 crystals, our DFT code and VASP agreed within 0.05 eV on a centre and 1 point on a share nine times in ten, but another choice of orbitals often changes a share by 10 to 60% of itself, and typically moves a centre by 0.1 eV, or by 0.3 for an early metal's d and 0.7 for a metal's p."}, "notes": ["Our DFT code projects the states on free atoms' orbitals, made orthogonal by Löwdin's method, and our own script averages over energy, so counts and shares are approximate.", "A shell's centre is the mean energy of the middle 80% of its filled states, over all its element's atoms, and its marks are the means around their 10% and 90% points. Its count includes its share of the bonds, so a formally empty shell has one too.", "Energies are from the valence-band top, and states are counted down to −12 eV, or −17 for Yb 5d, Al 3p and Cl 3p. A shell may have gaps between its marks, so its centre is a mean and needn't be a level. Weight in a distant band can pull a mark far out, and the centre too.", "The shares of the highest filled and the lowest empty state are means over any states that are degenerate with them. Those within 0.3 eV can differ, since a flatter band nearby can outweigh that state.", "The d shell of Yb is wide enough to take in part of the neighbours' states, so its weight in the filled states can be too high.", "These states are calculated without spin–orbit coupling, which would split Yb 4f.", "The remaining notes are on the crystal's structure and ground state.", "A real form can lie above another if it is made at high pressure or temperature. DFT can also misrank two forms, as r²SCAN puts rutile above anatase, and hcp Co above bcc.", "r²SCAN binds trivalent Yb too weakly, by about 0.6 eV for each Yb atom beyond its usual error, and divalent YbCl₂ by 0.4, in our tests against measurement.", "r²SCAN puts ytterbium's filled 4f states too high, so the real gap may be much wider than r²SCAN's.", "With spin–orbit coupling a gap in r²SCAN+rVV10 is usually too narrow, so it needn't be nearer the real one than the gap without."], "caution": "Some of these results are doubtful; see the notes after them.", "structure": {"origin_choice": 2, "cell": {"a": 11.254, "c": 19.434}, "sites": [["Yb", "8a", 0, 0.25, 0.375], ["Al", "16e", 0.0243, 0, 0.25], ["Cl", "32g", 0.0873, 0.0281, 0.8385], ["Cl", "32g", 0.0906, 0.1231, 0.0055]], "relaxed_in": "r²SCAN+rVV10", "starting_structure": "a calculated one from the Materials Project"}, "values": {"filled_shells": {"Yb 5d": {"electrons_per_atom": 0.8, "centre_eV": -6.37, "lower_mark_eV": -8.0, "upper_mark_eV": -5.2}, "Yb 4f": {"electrons_per_atom": 14.0, "centre_eV": -0.02, "lower_mark_eV": -0.1, "upper_mark_eV": 0.0}, "Al 3p": {"electrons_per_atom": 0.8, "centre_eV": -7.03, "lower_mark_eV": -7.5, "upper_mark_eV": -5.9}, "Cl 3p": {"electrons_per_atom": 5.4, "centre_eV": -6.02, "lower_mark_eV": -7.7, "upper_mark_eV": -4.9}}, "shares_within_0.3_eV_of_the_valence_band_top_percent": {"Yb 4f": 99}, "shares_within_0.3_eV_of_the_conduction_band_bottom_percent": {"Cl 3p": 12, "Al 3p": 2, "Yb 5d": 1, "the rest": 84}, "shares_of_the_highest_filled_state_percent": {"Yb 4f": 99, "Cl 3p": 1}, "shares_of_the_lowest_empty_state_percent": {"Cl 3p": 11, "the rest": 88}}, "ground_state": {"method": "r²SCAN+rVV10", "program": "our DFT code", "energy_above_hull_meV_per_atom": 28, "magnetic_order": "none"}, "notes_on_the_results": {"notes": ["The rest of the states lies in shells that aren't named, such as most elements' outer s, or in no orbital, as between the atoms. At the conduction-band bottom it is so large that the named shells are a poor description. Most metals' empty p shells aren't projected on, so their neighbours' counts and shares take in part of that weight.", "The remaining notes are on the crystal's structure and ground state.", "Another structure of this formula, one built by analogy with a form of EuAl₂Cl₈, in space group P2/c, lies 9 meV per atom below the crystal.", "The ground state's band edges weren't searched for again with spin–orbit coupling, so its gap with that may be too wide."]}, "run_times": {"this_property": ["Our DFT code, r²SCAN+rVV10 single point with density of states (44 atoms, 3×3×3 k-mesh, 6×6×6 k-mesh for the density of states): 1.8 min on 16 vCPUs (AMD EPYC)."]}}